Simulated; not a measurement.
{"formula": "Ag(AsF6)F", "space_group": "Pnma", "property": "band gap and magnetic moments under pressure", "method": {"name": "r²SCAN, from cells of slightly less and more volume with the shape and atoms relaxed, at 0 K", "program": "dft", "known_error": "In our tests of r²SCAN on nine mostly stiff crystals without moments, the gap's dE/d ln V was on average 1.0 eV from the measured one and its dE/dP 7 meV per GPa, though a soft crystal's error per GPa can be many times that, and those tests say nothing of a magnet's slopes."}, "notes": ["The remaining notes are on the crystal's structure and ground state.", "r²SCAN can choose the wrong magnetic order, or give one to a crystal that really has none."], "caution": "Some of these results are doubtful; see the notes after them.", "structure": {"cell": {"a": 7.645, "b": 7.052, "c": 9.775}, "sites": [["Ag", "4c", 0.1367, 0.25, 0.2425], ["As", "4c", 0.3053, 0.25, 0.5601], ["F", "4c", 0.0134, 0.25, 0.0164], ["F", "4c", 0.1035, 0.25, 0.6334], ["F", "4c", 0.3899, 0.25, 0.1839], ["F", "8d", 0.1215, 0.5747, 0.1718], ["F", "8d", 0.2397, 0.0771, 0.4412]], "relaxed_in": "r²SCAN", "starting_structure": "a measured one from the Crystallography Open Database"}, "values": {"gap_slope_with_pressure_meV_per_GPa": 11.0, "gap_slope_with_log_volume_eV": -0.28, "least_direct_gap_slope_with_log_volume_eV": -0.79, "log_moment_slope_with_log_volume": -0.56, "hydrostatic_bulk_modulus_GPa": 25.3}, "ground_state": {"method": "r²SCAN", "program": "dft", "energy_above_hull_meV_per_atom": 0, "band_gap_eV": 1.06, "magnetic_order": "antiferromagnetic"}, "notes_on_the_results": {"notes": ["With 2% less and more volume (steps of 0.02 in ln V), and the shape and atoms relaxed, in the same magnetic order, the pressure changes by +0.54 and −0.47 GPa, which is a bulk modulus of 25.3 GPa. Each 1% of volume changes a by 0.27%, b by 0.32% and c by 0.41%.", "The r²SCAN gap changes by +5 meV when squeezed and by −6 meV when stretched, so dE/d ln V is −0.28 eV and dE/dP is 11.0 meV per GPa.", "The least direct gap changes by +16 meV when squeezed and by −16 meV when stretched, so its dE/d ln V is −0.79 eV and its dE/dP is 31.0 meV per GPa.", "The integral of the spin density's size, which is 0.08 μB per atom, changes by +1.13% when squeezed and by −1.11% when stretched, so d ln m/d ln V is −0.56.", "Its elastic constants didn't settle whether the structure is mechanically stable, and these results are for it with its symmetry kept.", "A slope of under 1 eV in the volume is within the method's error, so even its sign is unsure.", "The remaining notes are on the crystal's structure and ground state.", "Without a U, the gap in r²SCAN of a compound with moments on an open d shell can be several times too narrow."]}, "run_times": {"this_property": ["r²SCAN relaxation in a fixed cell, 8 runs (36 atoms, 72 k-points, spin-polarised): from 69 s (2 steps) to 2.7 min (6 steps) on 16 vCPUs (AMD EPYC), summing to 15 min.", "r²SCAN single point with band energies, 3 runs (36 atoms, 72 k-points, bands at 35 k-points, spin-polarised): 55 to 64 s each on 16 vCPUs (AMD EPYC), summing to 3.0 min.", "Together these used 4.9 vCPU-hours."]}}